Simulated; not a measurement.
{"formula": "K2Ni(NO3)4", "space_group": "Cc", "property": "refractive index and optical absorption", "method": {"name": "r²SCAN+U by independent particles, moved to HSE06's gap, without excitons, local fields, phonons or spin–orbit coupling", "program": "dft", "known_error": "We have no test on magnets, and in our tests on 54 other crystals with direct gaps over 1.2 eV, it missed the refractive index measured below the gap by 3% on average."}, "notes": ["In a magnet one shift for all transitions is crude, and those within an ion's own shell, which colour many such crystals, are missing.", "The nitrate ion also absorbs light near 4.1 eV, by an excitation within the ion, which a band gap leaves out (in water at 303 nm: Holliman et al., 2017, Sci. Rep. 7, 11105).", "The onsets share the error of HSE06's gap. In our tests on 44 magnetic insulators of 3d metals, HSE06 missed the measured gap, mostly an edge of absorption, by 0.7 eV on average, and was usually too wide.", "Coordinates of k are in the reciprocal axes of the conventional cell.", "The remaining notes are on the crystal's structure and ground state.", "In our tests on oxides of divalent Mn or Ni, the gap in r²SCAN with a U was mostly too narrow, by up to 1.8 eV.", "r²SCAN+U can choose the wrong magnetic order, or give one to a crystal that really has none."], "caution": "The crystal's structure or ground state is in some doubt; see the notes after the results.", "values": {"refractive_index_at_long_wavelengths": 1.59, "electronic_permittivity": 2.54, "refractive_index_at_589_nm": 1.61, "refractive_index_at_589_nm_by_polarisation": {"at 30° from a": 1.58, "at 22° from c": 1.63, "along b": 1.63}, "birefringence_at_long_wavelengths": 0.049, "birefringence_at_589_nm": 0.051, "abbe_number": 38, "onset_of_direct_absorption_at_1_per_μm_eV": 5.21, "onset_above_band_gap_eV": 0.25, "onset_of_direct_absorption_at_10_per_μm_eV": 6.05, "direct_absorption_at_589_nm_per_μm": 0, "efficiency_of_an_ideal_solar_cell_0.5_μm_thick_by_direct_absorption_percent": 0.0}, "structure": {"cell": {"a": 16.843, "b": 7.002, "c": 9.069, "beta": 98.23}, "sites": [["K", "4a", 0, 0.1256, 0], ["K", "4a", 0.1999, 0.3406, 0.4375], ["Ni", "4a", 0.3219, 0.1528, 0.8272], ["N", "4a", 0.0017, 0.4264, 0.3635], ["N", "4a", 0.1469, 0.1637, 0.7524], ["N", "4a", 0.2766, 0.1703, 0.1261], ["N", "4a", 0.3793, 0.4476, 0.7341], ["O", "4a", 0.0136, 0.2681, 0.3094], ["O", "4a", 0.058, 0.4609, 0.902], ["O", "4a", 0.0952, 0.1681, 0.6408], ["O", "4a", 0.1391, 0.0705, 0.8649], ["O", "4a", 0.2113, 0.2623, 0.748], ["O", "4a", 0.2474, 0.3268, 0.0925], ["O", "4a", 0.2782, 0.1095, 0.2586], ["O", "4a", 0.3056, 0.0639, 0.0354], ["O", "4a", 0.3583, 0.3097, 0.6466], ["O", "4a", 0.3616, 0.4303, 0.8656], ["O", "4a", 0.4161, 0.4143, 0.198], ["O", "4a", 0.4315, 0.0204, 0.8826]], "relaxed_in": "r²SCAN+U (U = 2.4 eV on Ni)", "starting_structure": "a calculated one from the Materials Project"}, "ground_state": {"method": "r²SCAN+U", "program": "dft", "energy_above_hull_meV_per_atom": 0, "magnetic_order": "ferromagnetic", "kind_of_order_is_decided_in_this_method": false}, "notes_on_the_results": {"notes": ["Every transition is moved up by 1.46 eV, which makes the least direct gap 4.99 eV, as in HSE06. The band gap in HSE06 is 4.96 eV, and without a phonon or the flip of a spin nothing is absorbed between the two.", "The transition across r²SCAN+U's least direct gap, at the zone-boundary point k = (1, 0, 0), is weak: its Kane energy 2|p|²/m is 0.01 eV, as a mean over polarisations. That is summed over the 2 transitions within about 0.03 eV of the lowest. The first transition at that point whose mean Kane energy is 1 eV or more lies 1.52 eV higher.", "Some polarisation reaches 1 per μm at 5.06 eV, and at 5.29 eV all of them do, a spread of 0.22 eV. The first polarisation lies along b and the last at 21° from c, 90° apart. In between, the strongest absorption falls back to 0.36 per μm, at 5.17 eV.", "Up to 12 eV, the mean ε₂, smoothed, has peaks of 0.28 at 5.6 eV and 7.1 at 7.1 eV.", "The remaining notes are on the crystal's structure and ground state.", "The magnetic order is undecided, since the lowest states are too close to rank with confidence."]}, "run_times": {"this_property": ["HSE06 single point with band energies (38 atoms, 15 k-points, bands at 6 k-points, spin-polarised): 3.6 min on 16 vCPUs (AMD EPYC).", "r²SCAN+U single point with independent-particle optics, 2 runs (38 atoms, 100 k-points, spin-polarised): 3.9 min (1 k-point for the optics, 75 empty bands) and 31 min (123 empty bands) on 16 vCPUs (AMD EPYC).", "Together these used 10 vCPU-hours."]}}